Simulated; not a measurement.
{"formula": "Rb3AcU2O9", "space_group": "P-3m1", "property": "refractive index and optical absorption", "method": {"name": "r²SCAN by independent particles, moved to HSE06's gap, without excitons, local fields, phonons or spin–orbit coupling", "program": "dft", "known_error": "In our tests on 54 crystals with direct gaps over 1.2 eV, it missed the refractive index measured below the gap by 3% on average, while Abbe numbers were about a quarter too high, and absorption near the edge was often only half the measured."}, "notes": ["The onsets share the error of HSE06's gap. In our three tests on gaps that end in an empty f level, HSE06 without spin–orbit coupling lay 0 to 1.1 eV above the measured optical gap.", "The remaining notes are on the crystal's structure and ground state.", "Where empty 5f levels set the gap, that in r²SCAN can be far narrower than a hybrid functional's, and we haven't tested it against measurement.", "With spin–orbit coupling a gap in r²SCAN is usually too narrow, so it needn't be nearer the real one than the gap without."], "caution": "Some of these results are doubtful; see the notes after them.", "values": {"refractive_index_at_long_wavelengths": 1.97, "electronic_permittivity": 3.9, "refractive_index_at_589_nm": 2.03, "birefringence_at_long_wavelengths": 0.002, "birefringence_at_589_nm": 0.003, "abbe_number": 25, "onset_of_direct_absorption_at_1_per_μm_eV": 4.4, "onset_above_band_gap_eV": 0.71, "onset_of_direct_absorption_at_10_per_μm_eV": 4.62, "direct_absorption_at_589_nm_per_μm": 0, "efficiency_of_an_ideal_solar_cell_0.5_μm_thick_by_direct_absorption_percent": 0.0}, "structure": {"cell": {"a": 6.281, "c": 7.731}, "sites": [["Rb", "1a", 0, 0, 0], ["Rb", "2d", "1/3", "2/3", 0.3333], ["Ac", "1b", 0, 0, 0.5], ["U", "2d", "1/3", "2/3", 0.8435], ["O", "3e", 0.5, 0, 0], ["O", "6i", 0.1818, 0.8182, 0.6918]], "relaxed_in": "r²SCAN", "starting_structure": "a calculated one from the Alexandria database"}, "ground_state": {"method": "r²SCAN", "program": "dft", "energy_above_hull_meV_per_atom": 23, "magnetic_order": "none"}, "notes_on_the_results": {"notes": ["Every transition is moved up by 1.61 eV, which makes the least direct gap 3.72 eV, as in HSE06. The band gap in HSE06 is 3.69 eV, and without phonons nothing is absorbed between the two.", "The transition across r²SCAN's least direct gap, at Γ, is forbidden or nearly so: its Kane energy 2|p|²/m is under 0.01 eV. The first transition at that point whose mean Kane energy is 1 eV or more lies 0.99 eV higher.", "Direct absorption that is under 1 per μm, but can still matter in a thick piece, begins at the least direct gap of 3.72 eV.", "Some polarisation reaches 1 per μm at 4.35 eV, and at 4.45 eV all of them do, a spread of 0.10 eV. By axis, it is first reached at 4.45 eV across c and 4.35 eV along c.", "Up to 11 eV, the mean ε₂, smoothed by 0.1 eV, has peaks of 3.9 at 4.9 eV, 4.6 at 7.0 eV and 3.4 at 8.7 eV.", "With an empty 5f shell, the real absorption can begin far under HSE06's gap. UO₃'s begins about 1 eV under it (Wei et al., Chem. Sci. 16, 6744, 2025), and uranyl salts absorb from 2.5 eV (Skrodzki et al., Sci. Rep. 8, 11629, 2018), though our HSE06 gives UO₂F₂ a gap of 5.0 eV. If p, d or f levels of uranium form a band edge, spin–orbit coupling mixes them, which can brighten a weak or forbidden transition, though not one that parity forbids, and can shrink the spread between polarisations. r²SCAN misplaces the f levels of uranium, so the transitions from or to them are unreliable.", "Spin–orbit coupling, which is left out, narrows the least direct gap by 0.72 eV, and may move the onsets by as much. A solar cell's efficiency could be far from this one."]}, "run_times": {"this_property": ["HSE06 single point with band energies (15 atoms, 36 k-points, bands at 3 k-points): 2.3 min on 16 vCPUs (Intel Xeon).", "r²SCAN single point with independent-particle optics, 2 runs (15 atoms, 100 k-points): 35 s (1 k-point for the optics, 60 empty bands) and 23 min (89 empty bands, k·p interpolation between the k-points) on 4 vCPUs (Intel Xeon).", "Together these used 2.2 vCPU-hours."]}}